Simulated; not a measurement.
{"film": "amorphous InGaZnO₄ of low density (5.53 g/cm³)", "defect": "one H in an oxygen vacancy", "method": "Plane-wave PAW DFT in VASP 6.6.1, with the potentials In_d, Ga_d_GW, Zn, O and H, at 450 eV, in a periodic amorphous cell of about 72 metal atoms, made self-consistent at the one k-point (¼, ¼, ¼). Each run begins with a rough one in PBEsol, which in a charged cell gives a BRMIX warning, as it starts from neutral atoms. Every run is a single point at a structure that r²SCAN relaxed in our DFT code, in a cell that a learned potential had quenched. A defect's structure is a minimum from a search about one site. It needn't be the lowest there, nor its charge the stable one. The cell has one defect for about 100 O, and a uniform background cancels any charge. Its O are matched to the perfect film's by the least movement, which also names any vacant site, and a distance from the defect is from the nearest of that site and its H. r²SCAN and LAK are meta-GGAs, and HSE06 is a screened hybrid. A shift is a core electron's binding energy, as XPS sees it, less its element's mean in the perfect cell. An initial-state shift has no hole, and is that of the depth of r²SCAN's 1s level, for the metals too. A shift with the hole comes from the cost in total energy of taking an electron from one atom's O 1s, In 3d, Ga 2p or Zn 2p shell and out of the cell, while the valence electrons relax, without spin, and the atoms and the other core electrons are held. That cost less the 1s level's depth is set against its mean over eight O, or two atoms of that metal, drawn at random from the perfect cell, and the difference is added to the initial-state shift. A defect's cell is aligned with the perfect one on the levels of the half of the atoms that lie furthest from the defect. The atoms described are any hydroxyl's O, the nearest metal to any H on metal and, where electrons are trapped, the nearby metal or pair of metals whose spheres gain most s electrons in r²SCAN. Beside an H, those must also match the metals that hold the electrons in our DFT code. If that leaves no O or no metal, the most changed one is added, which is that within 4 Å whose 1s level the defect moves most, up or down. In, Ga and Zn count as bonded to O within 2.65, 2.35 and 2.5 Å, and to H within 2.45, 2.2 and 2.25, and H to O within 1.3.", "film's_making": "The film is modelled by 8 cubic, periodic and stoichiometric cells of 168 atoms, with no surface and no hydrogen of their own. A learned potential cooled each from a melt, at 10 K/ps from 1,900 to 700 K, in a swollen box that it then released, which left it less dense, with wider voids. r²SCAN relaxed the cells to zero pressure, though a cube keeps a shear stress of about 1 GPa, and aged them: it put a vacancy (neutral, and +2) or a proton at each O, or a hydride beside each metal atom, relaxed, undid that and relaxed again, and kept any form that was over 0.04 eV lower with no O–O or metal–metal bond. A wider search can still find lower ones. A sputtered or ALD film isn't made so, and its structure may differ.", "known_errors": "An initial-state shift can have the wrong sign beside a defect: in our first 450 or so defects, r²SCAN's hole added 0.4 to 1.0 eV at a hydroxyl, and took 0.3 to 1.0 eV from a metal with trapped electrons, 0.2 ± 0.1 from a hydride's metal and 0.1 ± 0.2 from an O beside a vacancy. Beside a charged defect that was alone, with no free carriers, the shifts would be roughly 0.2 eV higher for each positive charge and lower for each negative one, which can be 100% of them, and that isn't added. The few drawn atoms leave the zero of the shifts with a hole unsure by about 0.04 eV, or 8% of a shift of 0.5 eV. In five defects' cells, a cutoff of 600 eV or four k-points moved r²SCAN's shifts by at most 0.01 eV, or 2% of their mean size. Between gases, such shifts were within about 5% of those of PySCF with all electrons, though each metal had only two or three gases. No larger cell was tried, and no second code has repeated a film.", "lab_check": "Against hydroxyls' measured O 1s shifts in eight crystalline hydroxides and oxyhydroxides, r²SCAN's were 14% (0.16 eV) off on average, mostly too small, which passes our bar of 25%. LAK's and HSE06's were 12% off. In amorphous InGaZnO₄, ZnGa₂O₄ and ZnAl₂O₄, seven separations of O 1s from a metal's line, less the same in that metal's own oxide, were 92% (0.23 eV) off in r²SCAN, which misses that bar, though the sources themselves scatter by 0.1 to 0.3 eV. The shifts of metal–metal bonds in GaSe and InSe had the right sign and were 33% too small, but are too few for a test. No shift at a vacancy or a hydride was checked.", "series": "XPS shifts: single H atoms in oxygen vacancies in amorphous InGaZnO₄ of low density (5.53 g/cm³)", "cell": {"name": "cell 4, site 114", "atoms_with_no_defect": "In24 Ga24 Zn24 O96", "side_Å": 13.16, "film's_density_g/cm³": 5.53}, "charge": "−1", "hydrogen_is": "H on metal", "metals_about_the_vacant_site_in_the_perfect_film": "InGa2Zn", "atoms_within_4_Å_of_the_defect_or_described_below,_by_their_numbers_in_this_cell,_xyz_in_Å": "the vacant site: -0.17 -0.40 0.23; H 167: 0.00 0.00 0.00; Ga 35: 1.39 -0.42 -0.63; O 147: -2.27 -1.03 0.24; Ga 24: -2.28 0.78 -0.47; In 22: 0.87 -0.01 2.43; O 134: 2.24 -0.84 1.00; Zn 66: -1.61 -2.23 -1.14; O 105: 2.19 1.20 -1.22; O 96: -0.01 1.81 2.11; O 128: -1.22 2.10 -1.38; O 77: 1.45 -1.42 -2.11; Zn 53: -1.62 -2.18 2.04; Zn 69: 0.73 2.38 -1.72; O 94: -0.09 -1.68 3.02; O 156: -2.97 1.32 1.14; O 104: -0.23 -3.65 -1.17; Ga 33: -1.85 2.04 2.34; In 8: -0.51 -1.58 -3.31; O 98: -2.05 -3.73 0.96", "about_this_form": ["A wider search in r²SCAN has since found a lower form at this site and charge.", "In r²SCAN this form's highest filled level lies over the conduction edge or within 0.3 eV of it, so in a larger cell the band may take its electrons.", "Its H is bonded as at charge +1, and metals nearby trap the two further electrons. Except in Ga-rich films with no In, such forms nearly always lie over their site's form at +1 in HSE06, even with the Fermi level at the conduction edge.", "The film doesn't go back once this defect is undone, so its changes include a lasting rearrangement."], "atoms": [{"line": "O 1s of atom 98", "is": "the most changed O within 4 Å", "neighbours_(and_how_many_O_each_metal_has)": "Zn at 1.93 Å (4 O), Zn at 1.97 Å (4 O), Zn at 2.00 Å (4 O), Zn at 2.01 Å (5 O)", "from_the_defect_Å": 3.9, "in_the_perfect_film": "Zn at 2.00 Å (4 O), Zn at 2.00 Å (4 O), Zn at 2.06 Å (4 O), Zn at 2.15 Å (4 O), Zn at 2.31 Å (4 O)", "moved_from_there_Å": 0.33, "initial-state_shift_in_r²SCAN_eV": -0.42, "of_which_the_change_from_the_perfect_film_eV": -0.81, "shift_with_the_hole_eV": {"r²SCAN": -0.46, "LAK": -0.54, "HSE06": -0.55}}, {"line": "Ga 2p of atom 35", "is": "the nearest metal to an H on metal", "neighbours": "O at 1.78, 1.89 and 1.90 Å; H at 1.58 Å; nearest metal Zn at 3.07 Å", "from_the_defect_Å": 1.58, "in_the_perfect_film": "O at 1.80, 1.86, 1.86 and 1.87 Å; nearest metal Zn at 3.01 Å", "moved_from_there_Å": 0.1, "initial-state_shift_in_r²SCAN_eV": -0.14, "of_which_the_change_from_the_perfect_film_eV": -0.03, "shift_with_the_hole_eV": {"r²SCAN": -0.33, "LAK": -0.35, "HSE06": -0.37}}, {"line": "In 3d of atom 8", "is": "a metal with a share of the trapped electrons", "neighbours": "O at 2.13, 2.19, 2.20 and 2.31 Å; nearest metal Zn at 2.52 Å", "from_the_defect_Å": 3.7, "in_the_perfect_film": "O at 2.11, 2.13, 2.14, 2.15 and 2.17 Å; nearest metal Zn at 3.06 Å", "moved_from_there_Å": 0.13, "s_electrons_gained_in_r²SCAN": 0.2, "initial-state_shift_in_r²SCAN_eV": -0.56, "of_which_the_change_from_the_perfect_film_eV": -0.42, "shift_with_the_hole_eV": {"r²SCAN": -1.2, "LAK": -1.24, "HSE06": -1.35}}, {"line": "Zn 2p of atom 66", "is": "a metal with a share of the trapped electrons", "neighbours": "O at 1.94, 1.98 and 2.13 Å; nearest metal In at 2.52 Å", "from_the_defect_Å": 2.7, "in_the_perfect_film": "O at 1.94, 1.98, 2.00 and 2.02 Å; nearest metal Zn at 2.94 Å", "moved_from_there_Å": 1.05, "s_electrons_gained_in_r²SCAN": 0.06, "initial-state_shift_in_r²SCAN_eV": 0.32, "of_which_the_change_from_the_perfect_film_eV": 0.1, "shift_with_the_hole_eV": {"r²SCAN": -0.45, "LAK": -0.51, "HSE06": -0.6}}], "other_atoms_within_4_Å": {"columns": "the atom (and its neighbours), its distance from the defect in Å, its initial-state shift in r²SCAN, and the change in that from the perfect film, in eV", "rows": ["O 147 (GaZn3, was InGaZn2) 2.19 -0.23 -0.08", "Ga 24 (4 O, was 5 O) 2.45 -0.02 0.05", "In 22 (4 O, was 5 O) 2.47 0.24 0.37", "O 134 (InGa2) 2.57 0.38 0.13", "O 105 (Ga2Zn) 2.78 0.33 -0.18", "O 96 (InGaZn) 2.78 0.07 0.35", "O 128 (Ga2Zn) 2.79 0.17 0.08", "O 77 (InGaZn) 2.92 -0.92 -0.48", "Zn 53 (4 O) 2.93 -0.33 -0.31", "Zn 69 (4 O) 3.03 0.63 0.02", "O 94 (InZn2) 3.08 -0.28 0.11", "O 156 (Ga2Zn) 3.41 -0.62 -0.62", "O 104 (GaZn2) 3.54 -0.67 -0.49", "Ga 33 (4 O) 3.61 -0.51 -0.30"]}, "initial-state_shifts_in_r²SCAN_of_the_cell's_95_O": {"mean_change_from_the_perfect_film_of_the_10_within_4_Å_eV": -0.2, "greatest_eV": {"here": 0.94, "at_the_same_sites_in_the_perfect_film": 0.95}, "number_over_+0.8_eV": {"here": 3, "at_the_same_sites_in_the_perfect_film": 4}}, "rough_addition_to_the_shifts_beside_the_defect_if_it_were_alone,_with_no_background_or_free_carriers,_as_a_point_charge_in_the_film's_calculated_static_permittivity_eV": -0.23, "mean_seconds_for_one_hole_on_16_vCPUs,_with_the_last_two_starting_from_r²SCAN's_orbitals": {"the start in PBEsol": 249, "r²SCAN": 389, "LAK": 477, "HSE06": 2673}, "run_times": ["r²SCAN ground state, with core levels and field gradients, in VASP, 2 runs (168 atoms): 571 to 605 s each on 16 vCPUs (AMD EPYC, Intel Xeon).", "single points with a core hole in r²SCAN, then LAK, then HSE06, in VASP, 4 runs (168 atoms): 3,507 to 4,073 s each on 16 vCPUs (Intel Xeon).", "LAK ground state, with core levels and field gradients, in VASP (168 atoms): 623 s on 16 vCPUs (AMD EPYC).", "HSE06 ground state, with core levels and field gradients, in VASP (168 atoms): 3,038 s on 16 vCPUs (AMD EPYC)."]}